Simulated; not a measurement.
{"formula": "K2Pt(CN)4I2", "space_group": "P2_1/c", "property": "spin–orbit splittings at the band edges", "method": {"name": "r²SCAN with spin–orbit coupling", "program": "dft", "known_error": "In our tests on 11 semiconductors with no atom heavier than tellurium, r²SCAN's split-off energies were typically 5% under the measured ones (in Carrier and Wei, arXiv:cond-mat/0403409), while its gaps are usually too narrow, and its spin splittings have had only one test against measurement (Sakano et al., arXiv:1205.3005)."}, "notes": ["The bands, and so the gap, were made self-consistent with spin–orbit coupling, with no atom moved.", "The crystal has an inversion, which with time reversal keeps every level twofold, so no band's spins are split.", "The remaining notes are on the crystal's structure and ground state.", "In our tests on compounds of Rh, Ir, Pd, Pt or Au with oxygen or a halogen, the gap in r²SCAN was typically 30 to 50% narrower than HSE06's, which may itself be too wide."], "values": {"r²SCAN_gap_without_the_coupling_eV": 1.56, "r²SCAN_gap_with_the_coupling_eV": 1.5, "valence_top_at": "Γ", "conduction_bottom_at": "Γ", "valence_spin_splitting_meV": 0, "valence_spin_splitting_coefficient_α_eV_Å": 0, "conduction_spin_splitting_meV": 0, "conduction_spin_splitting_coefficient_α_eV_Å": 0}, "structure": {"cell": {"a": 7.28, "b": 9.238, "c": 8.955, "beta": 107.71}, "sites": [["K", "4e", 0.47, 0.2118, 0.617], ["Pt", "2a", 0, 0, 0], ["C", "4e", 0.1996, 0.0419, 0.2049], ["C", "4e", 0.2012, 0.0403, 0.8943], ["N", "4e", 0.3218, 0.0668, 0.3197], ["N", "4e", 0.3225, 0.0674, 0.8398], ["I", "4e", 0.1042, 0.7176, 0.0304]], "relaxed_in": "r²SCAN", "starting_structure": "a measured one from the Crystallography Open Database"}, "ground_state": {"method": "r²SCAN", "program": "dft", "energy_above_hull_meV_per_atom": 295, "magnetic_order": "none"}, "notes_on_the_results": {"notes": ["Without the coupling, neither edge is a threefold level that lies clear of the other bands, so no split-off energy is given."]}, "run_times": {"this_property": ["r²SCAN+SOC single point with band energies (26 atoms, 20 k-points, with a search for the band edges over many further k-points): 22 s on 16 vCPUs (AMD EPYC)."]}}